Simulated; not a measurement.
{"material": "amorphous La₀.₇B₀.₃O₁.₅ on GaN", "family": "amorphous insulators on GaN and silicon carbide", "design": {"channel": "GaN", "host": "La", "guest": "B", "share": 0.3, "nitrogen": 0}, "what": "one cell of amorphous La₀.₇B₀.₃O₁.₅", "formula": "La28B12O60", "method": "Quenched from the melt with the learned potential PET-MAD, which also gave the vibrations, and relaxed with its cell in r²SCAN (our DFT code). The gap with vibrations is from one snapshot, so its difference from the gap at rest is noisy. A gap is at Γ. It passes over one filled level for every 20 anions, and up to as many empty ones that are spread over fewer than ten atoms. The optical permittivity is from r²SCAN in VASP.", "check_against_measurements": {"summary": "Barriers for holes were compared with 18 photoemission values from three groups, mostly of simple oxides on GaN. A change of insulator within one group's values was 0.63 eV off, against 1.03 eV for predicting no change, but among the metal oxides alone it was hardly better than predicting no change. Barriers for electrons failed the same check (1.6 eV off, no better than no change), and oxynitrides, the interface's own dipole and the other properties are unchecked.", "properties": {"barrier for holes": {"bar": "missed, with an error in a change of 0.63 eV, where 0.5 was allowed and predicting no change gives 1.03", "least_change_taken_as_resolved": "0.65 eV"}}, "failed": {"barrier for electrons": "an error in a change of 1.63 eV, against a bar of 0.50 and 1.60 for predicting no change"}}, "known_limit": "Against 12 measured cases on GaN and SiC, ten of this method's conduction edges were within about 0.8 eV, as often high as low. MgO's was about 3 eV too low, and that of an oxide of Al and Ti 1.5 eV too high. So a change in the barrier for electrons between insulators was no better than predicting none.", "caveats": ["By our own rule, a cell is partly crystallised if its cations' strongest Bragg peak is over half a perfect crystal's. Glassy ones have 0.15 to 0.4 of it, and some lie between.", "The hybrid's gaps of these glasses can miss those of real films by about 2 eV either way. Silica's is 9.9 eV against a measured 8.9 (Afanas'ev and Stesmans, 2000), and MgO's barriers on GaN are 2.3 eV for holes and 0.1 for electrons, against a measured 1.2 and 2.8 (Supardan and colleagues, 2019)."], "quench_ps": 13.8, "partly_crystallised": false, "density_g_cm3": 5.329, "optical_permittivity_zz": 3.634, "gap_ev": {"r2scan": 4.249, "hse06": 5.332, "dielectric_dependent_pbe0": 6.297, "dielectric_dependent_pbe0_with_vibrations": 6.063}, "cations": {"B": {"anions_around": 3.0, "median_bond_angstrom": 1.38}, "La": {"anions_around": 7.0, "median_bond_angstrom": 2.521}}, "largest_force_left_ev_angstrom": 0.057, "structure_from_learned_potential": {"lattice_angstrom": [[11.564, 0.0, 0.0], [0.0, 11.564, 0.0], [0.0, 0.0, 11.564]], "sites_fractional": [["La", 0.6172, 0.3348, 0.418], ["La", 0.0241, 0.1558, 0.0847], ["O", 0.6489, 0.5616, 0.6439], ["B", 0.0857, 0.3987, 0.9877], ["B", 0.7133, 0.1567, 0.985], ["O", 0.1563, 0.601, 0.2546], ["La", 0.2318, 0.6328, 0.8433], ["B", 0.9211, 0.921, 0.1273], ["O", 0.6573, 0.353, 0.7667], ["O", 0.3952, 0.6605, 0.7307], ["La", 0.3073, 0.423, 0.089], ["O", 0.5646, 0.7955, 0.9263], ["La", 0.4144, 0.118, 0.0282], ["B", 0.4257, 0.2322, 0.2674], ["O", 0.4336, 0.5547, 0.2098], ["O", 0.4361, 0.9478, 0.1416], ["O", 0.9013, 0.6195, 0.2105], ["La", 0.7044, 0.9188, 0.5776], ["O", 0.0408, 0.9047, 0.1169], ["O", 0.3727, 0.9139, 0.5822], ["La", 0.6132, 0.9942, 0.2516], ["La", 0.5961, 0.1755, 0.7182], ["La", 0.7233, 0.9096, 0.9232], ["O", 0.7632, 0.4177, 0.544], ["O", 0.5192, 0.9838, 0.4511], ["O", 0.0239, 0.1748, 0.5293], ["O", 0.101, 0.0274, 0.3482], ["O", 0.9904, 0.0645, 0.9186], ["La", 0.4409, 0.8681, 0.7841], ["O", 0.6722, 0.4884, 0.9634], ["La", 0.3905, 0.7098, 0.5365], ["O", 0.2458, 0.5637, 0.558], ["B", 0.5046, 0.5534, 0.3054], ["O", 0.6007, 0.9771, 0.7554], ["B", 0.7508, 0.4901, 0.6364], ["La", 0.2651, 0.4772, 0.3801], ["La", 0.1756, 0.2115, 0.3935], ["La", 0.4492, 0.7431, 0.0801], ["O", 0.7534, 0.9047, 0.3735], ["La", 0.5216, 0.4931, 0.8252], ["O", 0.3033, 0.8038, 0.9181], ["O", 0.4611, 0.3209, 0.0166], ["La", 0.6234, 0.3933, 0.1217], ["La", 0.2095, 0.2149, 0.7719], ["B", 0.217, 0.7041, 0.2588], ["La", 0.7506, 0.7104, 0.3023], ["O", 0.954, 0.9146, 0.5612], ["O", 0.4602, 0.5651, 0.4148], ["O", 0.6374, 0.0759, 0.0308], ["O", 0.7688, 0.7019, 0.548], ["O", 0.0522, 0.7479, 0.8742], ["O", 0.6201, 0.527, 0.296], ["O", 0.9398, 0.2322, 0.2771], ["O", 0.8793, 0.0208, 0.1733], ["O", 0.2567, 0.7552, 0.3583], ["O", 0.3363, 0.1678, 0.2264], ["O", 0.487, 0.2802, 0.5615], ["La", 0.1509, 0.9408, 0.9083], ["B", 0.8237, 0.2569, 0.2935], ["O", 0.1691, 0.3494, 0.2229], ["O", 0.1665, 0.3168, 0.9542], ["La", 0.9059, 0.0475, 0.3971], ["O", 0.581, 0.7528, 0.6094], ["O", 0.1198, 0.5129, 0.9968], ["O", 0.0695, 0.5578, 0.6631], ["O", 0.3419, 0.0715, 0.8453], ["La", 0.025, 0.702, 0.079], ["La", 0.2502, 0.9571, 0.2292], ["O", 0.7846, 0.3665, 0.2708], ["O", 0.9879, 0.2795, 0.7604], ["O", 0.2341, 0.7575, 0.1529], ["O", 0.7533, 0.1142, 0.6056], ["O", 0.9792, 0.3655, 0.0292], ["O", 0.1557, 0.7381, 0.6193], ["O", 0.7521, 0.1426, 0.8719], ["O", 0.2768, 0.2851, 0.5718], ["O", 0.0778, 0.4087, 0.4264], ["O", 0.751, 0.1807, 0.3481], ["B", 0.4071, 0.9838, 0.4874], ["La", 0.8214, 0.3674, 0.8749], ["O", 0.3915, 0.3278, 0.7368], ["O", 0.378, 0.562, 0.9618], ["O", 0.605, 0.7881, 0.2094], ["O", 0.5398, 0.2056, 0.2448], ["La", 0.9411, 0.7328, 0.6923], ["O", 0.1325, 0.0288, 0.7182], ["La", 0.1532, 0.9379, 0.5428], ["B", 0.1541, 0.6175, 0.6074], ["La", 0.9892, 0.4415, 0.2444], ["B", 0.6665, 0.6726, 0.5995], ["O", 0.8266, 0.8792, 0.7582], ["O", 0.8397, 0.5119, 0.7113], ["O", 0.4068, 0.3346, 0.3259], ["O", 0.8507, 0.8326, 0.0883], ["B", 0.3851, 0.3029, 0.6192], ["O", 0.3158, 0.0384, 0.4339], ["O", 0.2084, 0.0649, 0.0596], ["La", 0.9252, 0.0822, 0.7223], ["La", 0.9706, 0.3749, 0.5874], ["O", 0.751, 0.2515, 0.0444]]}, "structure_after_r2scan": {"lattice_angstrom": [[11.433, -0.092, -0.055], [-0.092, 11.561, -0.041], [-0.055, -0.041, 11.739]], "sites_fractional": [["La", 0.6143, 0.3309, 0.4235], ["La", 0.0185, 0.1527, 0.0869], ["O", 0.6568, 0.555, 0.6319], ["B", 0.0826, 0.3957, 0.9879], ["B", 0.7102, 0.1589, 0.9852], ["O", 0.1476, 0.6013, 0.2436], ["La", 0.232, 0.6345, 0.8417], ["B", 0.9156, 0.916, 0.1288], ["O", 0.6531, 0.354, 0.7711], ["O", 0.3935, 0.6756, 0.7262], ["La", 0.3047, 0.4281, 0.0837], ["O", 0.5615, 0.8045, 0.9298], ["La", 0.4179, 0.1196, 0.036], ["B", 0.4194, 0.2321, 0.2737], ["O", 0.434, 0.5488, 0.2101], ["O", 0.4337, 0.9486, 0.148], ["O", 0.8935, 0.6117, 0.207], ["La", 0.7081, 0.917, 0.5784], ["O", 0.0369, 0.9004, 0.1235], ["O", 0.3768, 0.9204, 0.584], ["La", 0.6162, 0.9935, 0.254], ["La", 0.5877, 0.1717, 0.7262], ["La", 0.7292, 0.9123, 0.92], ["O", 0.7742, 0.4071, 0.5453], ["O", 0.5216, 0.9839, 0.4489], ["O", 0.0317, 0.1704, 0.5357], ["O", 0.1008, 0.0354, 0.3436], ["O", 0.9696, 0.0533, 0.9288], ["La", 0.4365, 0.8788, 0.7876], ["O", 0.6773, 0.4942, 0.9629], ["La", 0.3905, 0.7171, 0.5316], ["O", 0.2442, 0.5704, 0.5466], ["B", 0.5054, 0.5519, 0.3062], ["O", 0.6073, 0.9699, 0.7504], ["B", 0.7595, 0.4851, 0.6313], ["La", 0.2639, 0.4876, 0.3708], ["La", 0.1846, 0.2149, 0.3959], ["La", 0.4488, 0.7475, 0.08], ["O", 0.7559, 0.9038, 0.3748], ["La", 0.5293, 0.5045, 0.8202], ["O", 0.297, 0.812, 0.9156], ["O", 0.458, 0.3209, 0.0274], ["La", 0.6254, 0.3988, 0.1208], ["La", 0.2241, 0.2151, 0.7836], ["B", 0.2162, 0.7016, 0.2465], ["La", 0.7501, 0.7102, 0.3035], ["O", 0.9537, 0.921, 0.5639], ["O", 0.46, 0.568, 0.4123], ["O", 0.636, 0.0755, 0.0304], ["O", 0.7823, 0.6923, 0.5372], ["O", 0.0453, 0.7384, 0.8755], ["O", 0.6213, 0.524, 0.2988], ["O", 0.9337, 0.2282, 0.2735], ["O", 0.8714, 0.0143, 0.1746], ["O", 0.2662, 0.7464, 0.3437], ["O", 0.3298, 0.1654, 0.2301], ["O", 0.4864, 0.2834, 0.5714], ["La", 0.1303, 0.9295, 0.9163], ["B", 0.8171, 0.252, 0.2934], ["O", 0.1702, 0.3537, 0.2224], ["O", 0.1647, 0.3144, 0.957], ["La", 0.9078, 0.0493, 0.3991], ["O", 0.5886, 0.7411, 0.5811], ["O", 0.1159, 0.5111, 0.9897], ["O", 0.0848, 0.5593, 0.6732], ["O", 0.387, 0.1006, 0.8348], ["La", 0.0155, 0.6935, 0.0773], ["La", 0.2454, 0.9561, 0.2284], ["O", 0.7773, 0.3606, 0.2726], ["O", 0.9889, 0.278, 0.7656], ["O", 0.2298, 0.7561, 0.1428], ["O", 0.7527, 0.1128, 0.6109], ["O", 0.977, 0.3613, 0.0326], ["O", 0.152, 0.7428, 0.6106], ["O", 0.747, 0.1459, 0.8729], ["O", 0.274, 0.2768, 0.5846], ["O", 0.0779, 0.4091, 0.4265], ["O", 0.7459, 0.175, 0.3498], ["B", 0.4096, 0.9846, 0.4861], ["La", 0.8198, 0.3685, 0.8753], ["O", 0.3879, 0.3553, 0.7359], ["O", 0.3825, 0.5656, 0.9579], ["O", 0.6025, 0.7881, 0.2122], ["O", 0.5347, 0.2129, 0.2468], ["La", 0.9416, 0.7266, 0.6901], ["O", 0.1394, 0.0283, 0.7351], ["La", 0.1524, 0.9516, 0.553], ["B", 0.1581, 0.6223, 0.6054], ["La", 0.9856, 0.437, 0.2472], ["B", 0.6756, 0.663, 0.5811], ["O", 0.8295, 0.8695, 0.7575], ["O", 0.8462, 0.5106, 0.7092], ["O", 0.3967, 0.325, 0.3448], ["O", 0.8466, 0.8276, 0.0833], ["B", 0.3835, 0.3107, 0.6255], ["O", 0.3157, 0.0336, 0.4314], ["O", 0.2071, 0.0634, 0.0496], ["La", 0.9243, 0.0861, 0.7262], ["La", 0.9853, 0.3727, 0.5941], ["O", 0.7485, 0.2543, 0.0442]]}, "run_times": ["r²SCAN and HSE06 on the channel's crystal in our DFT code (4 atoms): 11 s on 16 vCPUs (Intel Xeon).", "melt, quench and vibrations of the glass with PET-MAD, 6 runs (100 atoms): 1,218 to 2,133 s each on 4 vCPUs (AMD EPYC, Intel Xeon).", "r²SCAN relaxation of the glass in our DFT code, 6 runs (100 atoms): 133 to 934 s each on 16 vCPUs (AMD EPYC, Intel Xeon).", "levels of the glass in our DFT code, once with HSE06 and twice with dielectric-dependent PBE0, 6 runs (100 atoms): 219 to 405 s each on 16 vCPUs (AMD EPYC, Intel Xeon).", "melt and quench of the insulator on the channel with PET-MAD, 10 runs (277 atoms): 961 to 1,580 s each on 16 vCPUs (AMD EPYC, Intel Xeon).", "r²SCAN relaxation of the stack in our DFT code, 10 runs (367 atoms): 563 to 1,688 s each on 16 vCPUs (Intel Xeon)."]}